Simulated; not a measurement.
{"formula": "Mg4CuGa5", "space_group": "I4", "property": "plasma frequency and Fermi velocity", "method": {"name": "r²SCAN", "program": "The DFT code and BoltzTraP2 26.3.1", "known_error": "In our tests on 28 metals, its plasma frequencies missed the measured ones by 13% in the median and were mostly too high, most of all in the magnets Fe and FeSn, at 1.7 and 2.6 times the measured."}, "notes": ["BoltzTraP2 interpolated the bands from 390 irreducible k-points. The sums over the Fermi surface are at 300 K, without spin–orbit coupling. The plasma frequency is Drude's, unscreened. All electrons are taken to have one mean free path λ, which isn't calculated. Correlations that make electrons heavier are left out."], "structure": {"cell": {"a": 8.018, "c": 5.96}, "sites": [["Mg", "8c", 0.0485, 0.3083, 0], ["Cu", "2a", 0, 0, 0.1846], ["Ga", "2a", 0, 0, 0.7865], ["Ga", "8c", 0.0686, 0.2223, 0.4764]], "relaxed_in": "r²SCAN", "starting_structure": "a calculated one from the Alexandria database"}, "values": {"plasma_frequency_eV": 4.19, "rms_fermi_velocity_1e5_m_per_s": 7.11, "resistivity_times_mean_free_path_1e-16_ohm_m2": 20.6, "lowest_plasma_frequency_eV": 4.12, "highest_plasma_frequency_eV": 4.23, "resistivity_times_mean_free_path_along_best_axis_1e-16_ohm_m2": 19.5, "resistivity_times_mean_free_path_along_worst_axis_1e-16_ohm_m2": 23.0}, "ground_state": {"method": "r²SCAN", "program": "dft", "energy_above_hull_meV_per_atom": 100, "magnetic_order": "none"}, "notes_on_the_results": {"notes": ["The plasma frequency is 4.23 eV in the ab plane and 4.12 along c, with a root mean square of 4.19. On their own k-mesh, these sums have 0.25 states per eV and atom at the Fermi level.", "The resistivity times λ is 19.5 × 10⁻¹⁶ Ω m² in the ab plane and 23.0 along c, with a harmonic mean of 20.6."]}, "run_times": {"this_property": ["r²SCAN single point with band energies (10 atoms, 256 k-points, bands at 56 k-points): 30 s on 4 vCPUs (Intel Xeon).", "r²SCAN single point with band energies, 4 runs (10 atoms, 256 k-points): from 19 s (bands at 390 k-points) to 29 s (bands at 320 k-points) on 16 vCPUs (Intel Xeon), summing to 90 s.", "BoltzTraP2, band interpolation and Boltzmann transport, 3 runs (10 atoms, 6 bands): from 5 s (56 irreducible k-points) to 5 s (390 irreducible k-points) on 4 vCPUs (AMD EPYC), summing to 15 s.", "Together these used 27 vCPU-minutes."]}}